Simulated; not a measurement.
{"formula": "Y2Si2O7", "space_group": "C2/m", "property": "Raman spectrum", "method": {"name": "harmonic modes at Γ, from force constants, Born charges and Raman tensors by perturbation theory in r²SCAN, with Placzek's formula for a powder's areas at 532 nm and 300 K, off resonance", "program": "The DFT code, with our own scripts for the modes, their symmetries and their areas", "known_error": "In our tests on 40 insulators, half of 110 measured Raman lines were met within 1.4%, and nine in ten within 7%; the line of largest area was the one that is measured strongest in 8 of 10 crystals (whose spectra we took from memory), and no efficiency was set against a measured one."}, "notes": ["Strongest means of largest area. Widths aren't calculated, and a narrow line may stand taller.", "The remaining notes are on the crystal's structure and ground state.", "The gap in r²SCAN is typically 20 to 30% too narrow, by our tests."], "caution": "Some of these results are doubtful; see the notes after them.", "structure": {"cell": {"a": 6.884, "b": 8.992, "c": 4.733, "beta": 101.81}, "sites": [["Y", "4g", 0, 0.3066, 0], ["Si", "4i", 0.2178, 0, 0.4127], ["O", "2c", 0, 0, 0.5], ["O", "4i", 0.3798, 0, 0.7143], ["O", "8j", 0.2357, 0.1489, 0.2224]], "relaxed_in": "r²SCAN", "starting_structure": "a measured one from the Crystallography Open Database"}, "values": {"lines_allowed_by_symmetry": 15, "strongest_line_cm-1": 399, "strongest_line_percent_of_area": 21, "strongest_line_efficiency_1e-9_per_cm_per_sr": 21, "total_efficiency_1e-9_per_cm_per_sr": 100, "lines": [{"frequency_cm-1": 111, "symmetry": "Bg", "area_percent_of_strongest": 2, "kinetic_energy_and_motion": "Y 91%"}, {"frequency_cm-1": 183, "symmetry": "Ag", "area_percent_of_strongest": 27, "kinetic_energy_and_motion": "Y 63%, O 26%"}, {"frequency_cm-1": 352, "symmetry": "Bg", "area_percent_of_strongest": 53, "kinetic_energy_and_motion": "O 71%, Y 17%; turns Si₂O₇ groups"}, {"frequency_cm-1": 399, "symmetry": "Bg", "area_percent_of_strongest": 100, "kinetic_energy_and_motion": "O 98%; bends Si₂O₇ groups"}, {"frequency_cm-1": 415, "symmetry": "Ag", "area_percent_of_strongest": 92, "kinetic_energy_and_motion": "O 84%; bends Si₂O₇ groups"}, {"frequency_cm-1": 517, "symmetry": "Bg", "area_percent_of_strongest": 25, "kinetic_energy_and_motion": "O 70%, Si 25%; bends Si₂O₇ groups"}, {"frequency_cm-1": 914, "symmetry": "Ag", "area_percent_of_strongest": 39, "kinetic_energy_and_motion": "O 71%, Si 29%; stretches Si–O"}, {"frequency_cm-1": 916, "symmetry": "Bg", "area_percent_of_strongest": 53, "kinetic_energy_and_motion": "O 58%, Si 42%; stretches Si–O antisymmetrically"}, {"frequency_cm-1": 946, "symmetry": "Ag", "area_percent_of_strongest": 53, "kinetic_energy_and_motion": "O 69%, Si 31%; stretches Si–O"}], "other_lines_cm-1": [193, 219, 282, 363, 480, 659], "optical_modes_by_where_symmetry_allows_them": {"Raman": "8Ag + 7Bg", "infrared": "6Au + 9Bu"}, "mean_electronic_permittivity": 3.06}, "ground_state": {"method": "r²SCAN", "program": "dft", "energy_above_hull_meV_per_atom": 0, "magnetic_order": "none"}, "notes_on_the_results": {"notes": ["Of the 15 lines, 9 are described in full. What is described has about 92% of the area, and takes in the 8 strongest.", "The line at 415 cm⁻¹ is 92% as strong as the strongest, so a small error could make them change places.", "A separate calculation of its harmonic spectrum, by frozen waves, found no imaginary mode at its own wavevectors."]}, "run_times": {"this_property": ["r²SCAN DFPT Γ-point phonons, permittivity and Born charges with their ground state (11 atoms, 75 k-points): 2.1 min on 16 vCPUs (AMD EPYC).", "r²SCAN DFPT Raman tensors and χ⁽²⁾ with their ground state (11 atoms, 36 k-points, 4×4×4 k-mesh for the field's response in a reduced basis): 2.5 min on 16 vCPUs (Intel Xeon).", "Together these used 75 vCPU-minutes."]}}